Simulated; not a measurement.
{"formula": "C8H8CoN4O2S2", "space_group": "P2_1/c", "property": "refractive index and optical absorption", "method": {"name": "r²SCAN+rVV10 by independent particles, moved to HSE06's gap, without excitons, local fields, phonons or spin–orbit coupling", "program": "dft", "known_error": "We have no test on magnets, and in our tests on 54 other crystals with direct gaps over 1.2 eV, it missed the refractive index measured below the gap by 3% on average."}, "notes": ["In a magnet one shift for all transitions is crude, and those within an ion's own shell, which colour many such crystals, are missing. Local fields would lower the index and the absorption most for light polarised perpendicular to its layers. In our tests on four layered semiconductors, that index less the one within the layers was 0.2 to 0.6 too high, so a large birefringence may be half the real one, and a small one many times too small or of the wrong sign.", "The onsets share the error of HSE06's gap. In our tests on 44 magnetic insulators of 3d metals, HSE06 missed the measured gap, mostly an edge of absorption, by 0.7 eV on average, and was usually too wide.", "The remaining notes are on the crystal's structure and ground state.", "Without a U, the gap in r²SCAN+rVV10 of a compound with moments on an open d shell can be several times too narrow.", "r²SCAN+rVV10 can choose the wrong magnetic order, or give one to a crystal that really has none."], "values": {"refractive_index_at_long_wavelengths": 1.94, "electronic_permittivity": 3.77, "refractive_index_at_589_nm": 2.04, "refractive_index_at_589_nm_by_polarisation": {"at 18° from c": 1.72, "along b": 1.87, "at 24° from a": 2.45}, "birefringence_at_long_wavelengths": 0.614, "birefringence_at_589_nm": 0.732, "abbe_number": 11, "onset_of_direct_absorption_at_1_per_μm_eV": 3.06, "onset_above_band_gap_eV": 0.3, "onset_of_direct_absorption_at_10_per_μm_eV": 3.39, "direct_absorption_at_589_nm_per_μm": 0, "efficiency_of_an_ideal_solar_cell_0.5_μm_thick_by_direct_absorption_percent": 3.9}, "structure": {"cell": {"a": 5.693, "b": 14.158, "c": 6.802, "beta": 96.58}, "sites": [["Co", "2a", 0, 0, 0], ["C", "4e", 0.2151, 0.1662, 0.4506], ["C", "4e", 0.366, 0.0813, 0.4741], ["C", "4e", 0.4094, 0.5821, 0.9277], ["C", "4e", 0.4809, 0.1091, 0.0147], ["O", "4e", 0.0665, 0.5066, 0.804], ["N", "4e", 0.2781, 0.5026, 0.8996], ["N", "4e", 0.2875, 0.0792, 0.9905], ["H", "4e", 0.05, 0.1527, 0.5128], ["H", "4e", 0.1694, 0.1834, 0.2946], ["H", "4e", 0.3068, 0.2257, 0.5257], ["H", "4e", 0.3288, 0.646, 0.865], ["S", "4e", 0.2509, 0.6507, 0.4529]], "relaxed_in": "r²SCAN+rVV10", "starting_structure": "a measured one from the Crystallography Open Database"}, "ground_state": {"method": "r²SCAN+rVV10", "program": "dft", "energy_above_hull_meV_per_atom": 371, "magnetic_order": "antiferromagnetic"}, "notes_on_the_results": {"notes": ["Every transition is moved up by 1.35 eV, which makes the least direct gap 2.76 eV, as in HSE06. That is also its band gap.", "The transition across r²SCAN+rVV10's least direct gap is forbidden or nearly so: its Kane energy 2|p|²/m is under 0.01 eV. The first transition at that point whose mean Kane energy is 1 eV or more lies 0.65 eV higher.", "Some polarisation reaches 1 per μm at 3.03 eV, and at 3.75 eV all of them do, a spread of 0.72 eV. The first polarisation lies at 38° from a and the last along b, 90° apart.", "Up to 10 eV, the mean ε₂, smoothed by 0.1 eV, has peaks of 3.2 at 3.6 eV, 3.0 at 5.6 eV and 4.2 at 6.5 eV.", "Sunlight (AM1.5G) offers 3.5 mA/cm² above the band gap of 2.76 eV, of which a film 500 nm thick on a mirror, with no reflection at its front, absorbs 1.7. With only the radiative loss of a perfect absorber with that gap, a film's efficiency would be 3.9%."]}, "run_times": {"this_property": ["HSE06 single point with band energies (100 atoms, 6 k-points, bands at 6 k-points, spin-polarised): 3.0 min on 32 vCPUs (AMD EPYC).", "r²SCAN+rVV10 single point with independent-particle optics (100 atoms, 48 k-points, 476 bands, k·p interpolation between the k-points, spin-polarised): 7.6 min on 16 vCPUs (AMD EPYC).", "r²SCAN+rVV10 single point with independent-particle optics (100 atoms, 48 k-points, 1 k-point for the optics, 141 empty bands, spin-polarised): 12 min on 16 vCPUs (AMD EPYC).", "Together these used 6.8 vCPU-hours."]}}